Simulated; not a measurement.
{"formula": "ZrTiAsP", "space_group": "P-6m2", "property": "Bader charges", "method": {"name": "r²SCAN, with Bader's analysis of the density", "program": "our DFT code", "known_error": "In our tests on over 100 crystals, our DFT code's and VASP's mean charges of an element differed by 0.01 e in the median, and by about 0.3 e at most, in perchlorates, where our DFT code's match a calculation with all the electrons."}, "notes": ["Sites are numbered by element in the order of the structure's list, and are given only where an element's atoms differ by 0.05 e or more.", "A Bader charge is not an oxidation state: in a salt it's usually smaller, and in an alloy it also counts how the atoms share the space.", "Our own script averages the atoms' charges, and gives any maximum of the density on a bond between two like atoms of a non-metal or metalloid to those atoms.", "Electrons between the atoms, as in an electride, count as an atom's unless the density has a maximum there."], "structure": {"cell": {"a": 3.661, "c": 12.297}, "sites": [["Zr", "2g", 0, 0, 0.3551], ["Ti", "2h", "1/3", "2/3", 0.1317], ["As", "1a", 0, 0, 0], ["As", "1d", "1/3", "2/3", 0.5], ["P", "2i", "2/3", "1/3", 0.2338]], "relaxed_in": "r²SCAN", "starting_structure": "a calculated one from the Open Quantum Materials Database"}, "values": {"mean_charges_e": {"Zr": 1.67, "Ti": 1.49, "As": -1.39, "P": -1.77}, "charges_of_unlike_sites_e": {"As1": -1.29, "As2": -1.48}, "mean_basin_volumes_Å3": {"Zr": 13.8, "Ti": 10.1, "As": 25.0, "P": 22.5}}, "ground_state": {"method": "r²SCAN", "program": "our DFT code", "energy_above_hull_meV_per_atom": 14, "magnetic_order": "none"}, "run_times": {"this_property": ["Our DFT code, r²SCAN single point with Bader charges (8 atoms, 784 k-points): 29 s on 4 vCPUs (AMD EPYC)."]}}